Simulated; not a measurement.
{"subject": "Diffusion of one Hf adatom on Fe(100)", "series": ["Adatoms on Fe(100), in which the adatom changes", "Hf adatoms on metals' bcc (100) faces, in which the substrate's metal changes"], "method": {"RPBE": "Plane-wave PAW in the DFT code, with a cutoff of 420 eV (the middle of a smooth one), 3 × 3 k-points centred on Γ, Gaussian smearing of 0.15 eV extrapolated to zero, and a dipole correction. Spin is collinear, with a free moment. Each site and saddle is converged to 0.03 eV/Å on DFT's own forces, and each saddle's DFT curvature along its path is negative or nearly zero, unless a doubt says otherwise. Forces had an SCF tolerance of 1e-6 eV an atom, which is looser than the default. Each energy had the default, and the program's search for lower electronic states. In a magnetic slab that search keeps the order of the slab's moments.", "r²SCAN+rVV10": "Converged in the same way at its own lattice constant (-0.2%), with a cutoff of 510 eV. Its points began at RPBE's, and it had no search of its own for other sites or paths.", "search": "The learned potential PET-OMat-S v1.0.0, corrected to this case's 20 RPBE points, proposed the structures. From 5 unlike places it found 1 site and traced 1 path between sites, and 2 exchanges with one surface atom, of which DFT followed the lowest if it came within about 0.6 eV of the hops. Every energy here is DFT's, but which sites a saddle joins, and the stability of each point in other directions, rest on that corrected potential.", "left_out": "The energies have no zero-point or thermal part, and no spin–orbit coupling. The cell is neutral, and the surface has no defects but those named."}, "known_errors": ["Against 87 measured barriers on flat faces, mostly of metals, r²SCAN+rVV10's median error is 26% (0.08 eV), more often too high than too low, which misses our mark of 20%. Between cases that share an adatom or a substrate and differ by over 0.1 eV, it has the right order in 169 of 186 pairs, with a mean error of 47% of the mean difference. The measurements have errors too, and those of different laboratories sometimes differ severalfold. On the 67 that all three have, the median errors are 25% in r²SCAN+rVV10, 26% in PBEsol and 19% in RPBE.", "Against 26 measured adsorption energies of metal atoms, nearly all on metals, r²SCAN+rVV10's median error is 26% (0.53 eV; always guessing the measured median gives 15%), and it binds too strongly in 21. That misses our mark of 10%.", "A harder search from other starts, begun on another potential, was made for 24 random cases of this sort. It changed none of 31 barriers by over 0.03 eV, and 2 more had a value in only one of the searches. Rearranged structures are only met by chance, and it met one over 0.1 eV below the usual search's lowest in 1 of those cases. In one its lowest site was 1.6 eV (20%) higher.", "In 15 random cases on flat metals, two more layers with a finer k-mesh and more vacuum changed barriers by a mean of 0.01 eV (2% of their mean size) and at most 0.03 eV, and adsorption energies by a mean of 0.04 eV (1% or less of their mean size) and at most 0.14 eV. In 1 case the larger cell gave no barrier. In one more the two cells' lowest sites were unlike structures, 2.8 eV apart.", "In 11 random cases on flat metals, a wider cell changed barriers by a mean of 0.01 eV (3% of their mean size) and at most 0.07 eV, and adsorption energies by a mean of 0.04 eV (1% of their mean size) and at most 0.11 eV. In one more the two cells' lowest sites were unlike structures, 1.1 eV apart."], "meanings": "An adsorption energy is from the clean slab and the free atom, and is negative where the atom binds. A barrier for hopping is the highest saddle on the lowest route that was found from the adatom's lowest site to a copy of it, less that site's energy. A structure counts as rearranged, and not as a site, if an atom of the slab has left its place, or if the adatom lies over 2 Å below where it would touch the slab from above (by covalent radii). In an exchange the adatom takes a surface atom's place, and that atom becomes the adatom. Its barrier also counts from the lowest site.", "energies_eV": {"barrier for hopping, in the easiest direction": {"RPBE": 0.436, "r²SCAN+rVV10": 0.426}, "barrier for exchange with a surface atom": {"RPBE": 0.715, "r²SCAN+rVV10": 0.834}, "adsorption energy": {"RPBE": -5.475, "r²SCAN+rVV10": -5.686}}, "rates_per_second": {"about": "At 25, 100, 250 and 400 °C, for crossing one copy of that saddle from the site that its barrier counts from, by transition-state theory with no tunnelling or recrossing. Every method takes RPBE's prefactors, which treat the adatom alone, on a held slab, as a quantum harmonic oscillator. The prefactors haven't been checked against measurements, and an error of 0.1 eV in a barrier changes a rate 49-fold at 25 °C and 5.6-fold at 400 °C.", "hopping, in the easiest direction": {"prefactor": "1.6e12, 1.6e12, 1.6e12, 1.6e12 (from vibrations of 2.0, 2.0 and 3.7 THz at the site, and 2.7 and 3.4 THz across the saddle)", "RPBE": "6.9e4, 2.1e6, 1.0e8, 8.7e8", "r²SCAN+rVV10": "1.0e5, 2.8e6, 1.3e8, 1.0e9"}, "exchange with a surface atom": {"prefactor": "1.6e12, 1.6e12, 1.6e12, 1.6e12 (assumed to be that for hopping in the easiest direction, so these rates may be tenfold off or more)", "RPBE": "1.3e0, 3.5e2, 2.1e5, 7.1e6", "r²SCAN+rVV10": "1.3e-2, 8.8e0, 1.5e4, 9.2e5"}}, "routes_in_RPBE": {"barrier for hopping, in the easiest direction": "Routes of this height span the whole plane. On the corrected potential one of them has 1 move, of 2.9 Å, and advances by (0.0, -2.9) Å.", "barrier for exchange with a surface atom": "On the corrected potential the Fe atom that is pushed out ends 4.3 Å from where the adatom was."}, "sites_and_saddles_in_RPBE": {"lowest site": {"place": "a fourfold hollow", "nearest_neighbours_A": "4 Fe at 2.53, 1 Fe at 2.96", "height_over_the_clean_slab's_outermost_atom_A": 1.53, "most_displaced_atom_of_the_slab": "Fe, by 0.04 Å", "adatom's_Bader_charge_e": 0.67, "adatom's_Hirshfeld_moment_muB_along_the_top_layer's": -0.95, "change_in_the_work_function_eV": -0.32, "atoms_around_the_adatom_A": "Hf 0.00 0.00 0.00; Fe 1.42 1.42 -1.53; Fe 1.42 -1.43 -1.52; Fe -1.44 1.42 -1.52; Fe -1.44 -1.43 -1.52; Fe -0.01 -0.01 -2.96; Fe 2.85 -0.01 -2.97; Fe -0.01 2.86 -2.97; Fe -0.01 -2.87 -2.97; Fe -2.88 -0.01 -2.97"}, "saddle of the hop": {"energy_over_the_lowest_site_eV": 0.436, "place": "a bridge", "nearest_neighbours_A": "2 Fe at 2.30", "height_over_the_clean_slab's_outermost_atom_A": 1.23, "most_displaced_atom_of_the_slab": "Fe, by 0.49 Å", "adatom's_Bader_charge_e": 0.76, "adatom's_Hirshfeld_moment_muB_along_the_top_layer's": -0.55, "change_in_the_work_function_eV": -0.17, "adatom's_rough_share_of_the_motion_along_the_path": 0.89, "atoms_around_the_adatom_A": "Hf 0.00 0.00 0.00; Fe -1.92 0.00 -1.26; Fe 1.92 0.00 -1.26; Fe 0.00 1.36 -2.57; Fe 0.00 -1.36 -2.57; Fe -1.45 -2.69 -1.18; Fe 1.45 -2.69 -1.18; Fe 1.45 2.69 -1.18; Fe -1.45 2.70 -1.18"}, "saddle of the exchange": {"energy_over_the_lowest_site_eV": 0.715, "nearest_neighbours_A": "2 Fe at 2.53, 2 Fe at 2.58, 1 Fe at 2.78", "height_over_the_clean_slab's_outermost_atom_A": 1.02, "most_displaced_atom_of_the_slab": "Fe, by 1.30 Å, with its neighbours 1 Fe at 2.27, 2 Fe at 2.41, 1 Hf at 2.58 Å", "adatom's_Bader_charge_e": 0.81, "adatom's_Hirshfeld_moment_muB_along_the_top_layer's": -0.63, "change_in_the_work_function_eV": -0.08, "adatom's_rough_share_of_the_motion_along_the_path": 0.27, "atoms_around_the_adatom_A": "Hf 0.00 0.00 0.00; Fe -0.98 -2.09 -1.05; Fe 2.09 0.98 -1.05; Fe -1.79 1.80 -0.49; Fe 0.50 -0.49 -2.49; Fe 1.84 -1.84 -0.99; Fe -2.30 -0.37 -2.28; Fe 0.37 2.30 -2.28; Fe -0.95 0.95 -3.94; Fe 0.50 -3.35 -2.47; Fe 3.35 -0.50 -2.47"}, "end of the exchange": {"nearest_neighbours_A": "1 Fe at 2.58, 1 Fe at 2.66, 2 Fe at 2.67, 1 Fe at 2.71, 2 Fe at 2.91, 2 Fe at 2.94", "height_over_the_clean_slab's_outermost_atom_A": 0.32, "most_displaced_atom_of_the_slab": "Fe, by 2.70 Å, with its neighbours 1 Fe at 2.33, 2 Fe at 2.42, 1 Hf at 2.58 Å", "place": "in the place of the atom that it pushed out", "adatom's_Bader_charge_e": 1.14, "adatom's_Hirshfeld_moment_muB_along_the_top_layer's": -0.54, "change_in_the_work_function_eV": 0.0, "atoms_around_the_adatom_A": "Hf 0.00 0.00 0.00; Fe -1.64 1.64 1.13; Fe 1.42 -1.42 -1.75; Fe 1.41 1.46 -1.74; Fe -1.46 -1.41 -1.74; Fe -1.47 1.47 -1.74; Fe -0.11 2.90 -0.26; Fe -2.90 0.11 -0.26; Fe 2.91 0.01 -0.37; Fe -0.01 -2.91 -0.37; Fe -0.03 0.03 -3.20; Fe 2.80 -2.80 -0.32; Fe 2.78 2.86 -0.32; Fe -2.86 -2.78 -0.32; Fe -2.93 2.93 -0.32"}}, "clean_surface": {"work_function_eV": {"RPBE": 3.71, "r²SCAN+rVV10": 3.82}, "top_layer's_d_band_centre_from_the_Fermi_level_eV": {"RPBE": {"Fe": -1.15}}, "largest_Hirshfeld_moment_of_an_atom_muB": {"RPBE": 3.12, "r²SCAN+rVV10": 3.29}}, "free_atom": {"moment_muB": {"RPBE": 2.0, "r²SCAN+rVV10": 2.0}}, "run_times": ["r²SCAN+rVV10 relaxation of a bulk metal in the DFT code (1 atoms): 10 s on 8 vCPUs (AMD EPYC).", "r²SCAN+rVV10 relaxation of a clean slab (96 atoms): 678 s on 16 vCPUs (AMD EPYC).", "RPBE relaxation of a bulk metal in the DFT code (1 atoms): 7 s on 8 vCPUs (AMD EPYC).", "RPBE relaxation of a clean slab, 2 runs (96 atoms): 72 to 321 s each on 16 vCPUs (AMD EPYC).", "search for sites and paths on the learned potential PET-OMat-S v1.0.0 (97 atoms): 121 s on 8 vCPUs (Intel Xeon).", "RPBE single points that steer the search in the DFT code, 3 runs (97 atoms): 26 to 29 s each on one H100.", "search for sites and paths on the learned potential PET-OMat-S v1.0.0, corrected to the DFT points so far, 6 runs (97 atoms): 124 to 709 s each on 8 vCPUs (AMD EPYC, Intel Xeon).", "RPBE points that settle a minimum, and its search for lower states, in the DFT code, 2 runs (97 atoms): 54 to 56 s each on one H100.", "RPBE points that settle a saddle, and its search for lower states, in the DFT code, 2 runs (97 atoms): 61 to 89 s each on one H100.", "RPBE single point of a clean slab, with the search for lower states, in the DFT code (96 atoms): 370 s on 16 vCPUs (AMD EPYC).", "RPBE states of a free atom in the DFT code (1 atoms): 27 s on 8 vCPUs (AMD EPYC).", "RPBE single points for the adatom's vibrations in the DFT code, 2 runs (97 atoms): 37 to 49 s each on one H100.", "r²SCAN+rVV10 single point of a clean slab, with the search for lower states, in the DFT code (96 atoms): 722 s on 16 vCPUs (AMD EPYC).", "r²SCAN+rVV10 states of a free atom in the DFT code (1 atoms): 101 s on 8 vCPUs (AMD EPYC).", "r²SCAN+rVV10 points that settle a minimum, and its search for lower states, in the DFT code (97 atoms): 60 s on one H100.", "r²SCAN+rVV10 points that settle a saddle, and its search for lower states, in the DFT code, 2 runs (97 atoms): 95 to 112 s each on one H100."]}